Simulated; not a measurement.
{"formula": "Fr2Ag2ZrSe4", "space_group": "C222", "property": "spin–orbit splittings at the band edges", "method": {"name": "r²SCAN with spin–orbit coupling", "program": "dft", "known_error": "In our tests on 11 semiconductors with no atom heavier than tellurium, r²SCAN's split-off energies were typically 5% under the measured ones (in Carrier and Wei, arXiv:cond-mat/0403409), while its gaps are usually too narrow, and its spin splittings have had only one test against measurement (Sakano et al., arXiv:1205.3005)."}, "notes": ["The bands, and so the gap, were made self-consistent with spin–orbit coupling, with no atom moved.", "Coordinates of k are in the reciprocal axes of the conventional cell.", "The remaining notes are on the crystal's structure and ground state.", "Nearly all the compounds of Fr from which the hull is built are copies of like elements' compounds, so a missing competing phase is likelier than usual.", "r²SCAN+rVV10 puts Cu's and Ag's filled d levels too high, so such a compound's gap is typically 0.6 to 1.1 eV too narrow, and can close."], "structure": {"cell": {"a": 6.303, "b": 14.521, "c": 6.296}, "sites": [["Fr", "4k", 0.25, 0.25, 0.2694], ["Ag", "2a", 0, 0, 0], ["Ag", "2c", 0.5, 0, 0.5], ["Zr", "2b", 0, 0.5, 0], ["Se", "8l", 0.2335, 0.3976, 0.7683]], "relaxed_in": "r²SCAN+rVV10", "starting_structure": "a guess, made by putting other elements into another crystal's structure, with its cell estimated from like compounds, by learned potentials and a fit to DFT's volumes"}, "values": {"r²SCAN_gap_without_the_coupling_eV": 2.22, "r²SCAN_gap_with_the_coupling_eV": 2.21, "valence_top_at": "near k = (0.49, 0.12, 0.5)", "conduction_bottom_at": "Γ", "valence_spin_splitting_meV": 18, "valence_spin_splitting_coefficient_α_eV_Å": 0.11, "conduction_spin_splitting_meV": 0, "conduction_spin_splitting_coefficient_α_eV_Å": "under 0.05"}, "ground_state": {"method": "r²SCAN+rVV10", "program": "dft", "energy_above_hull_meV_per_atom": 0, "magnetic_order": "none"}, "notes_on_the_results": {"notes": ["Without the coupling, the valence edge at the zone-boundary point k = (0.5, 0.5, 0.5) has three levels within 260 meV. With it, the second pair of levels there lies 220 meV lower than the first, and the third 281 meV lower. The closest fit to one threefold level has a split-off energy of 72 meV. That doesn't count as a value, since unrelated levels can fit an energy so far under their spread by chance.", "Without the coupling, the conduction edge isn't a threefold level that lies clear of the other bands, so it gets no split-off energy.", "Spins at the valence edge: the band's two branches lie 18 meV apart. The edge lies 0.163 Å⁻¹ from the zone-boundary point k = (0.5, 0.5, 0.5), where time reversal makes them meet, and 8.6 meV higher than the band there. Near that point they part by 2αk, with a linear coefficient α of 0.11 eV Å roughly along [3 2 0], under 0.05 along [0 0 1], and next to nothing at right angles to both. The spins mix Rashba's pattern with a radial one. Their component along any one axis makes up at most 84% of their squared length, with each direction of k weighted by its splitting squared. The points that are equivalent to it, or nearly, have other axes, and over them all the share is 48%. Rashba's pattern makes up 33% of the spins' squared length, with the same weights.", "Spins at the conduction edge: the band's two branches lie within 1 meV of each other. Near Γ they have no splitting that is linear in k, or one with a coefficient under 0.05 eV Å. The fit gives about 0.026, which is too small to be resolved here."]}, "run_times": {"this_property": ["r²SCAN single point, 2 runs (9 atoms): 17 s (36 k-points) and 41 s (144 k-points) on 4 vCPUs (AMD EPYC).", "r²SCAN single point with band energies, 2 runs (9 atoms, 36 k-points): 17 s (bands at 19 k-points) and 55 s (bands at 63 k-points) on 4 vCPUs (AMD EPYC).", "r²SCAN+SOC single point with band energies (9 atoms, 36 k-points, with a search for the band edges over many further k-points): 7.1 min on 16 vCPUs (Intel Xeon).", "Together these used 2.0 vCPU-hours."]}}